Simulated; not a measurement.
{"formula": "Mg2RhAg2", "space_group": "Cmmm", "property": "orbital make-up of the electronic states", "method": {"name": "r²SCAN, with Löwdin's projections of the states", "program": "our DFT code", "known_error": "In our tests on 61 crystals, our DFT code and VASP agreed within 0.05 eV on a centre and 1 point on a share nine times in ten, but another choice of orbitals often changes a share by 10 to 60% of itself, and typically moves a centre by 0.1 eV, or by 0.3 for an early metal's d and 0.7 for a metal's p."}, "notes": ["Our DFT code projects the states on free atoms' orbitals, made orthogonal by Löwdin's method, and our own script averages over energy, so counts and shares are approximate.", "A shell's centre is the mean energy of the middle 80% of its filled states, over all its element's atoms, and its marks are the means around their 10% and 90% points. Its count includes its share of the bonds, so a formally empty shell has one too.", "Energies are from the Fermi level, and states are counted down to −12 eV. A shell may have gaps between its marks, so its centre is a mean and needn't be a level. Weight in a distant band can pull a mark far out, and the centre too.", "Densities of states are of both spins, and are converged to about 5%, except beside narrow peaks and in dips. Those at the Fermi level are averaged over about 0.1 eV, so beside a steep edge they take in its tail."], "caution": "Some of these results are doubtful; see the notes after them.", "values": {"filled_shells": {"Rh 4d": {"electrons_per_atom": 8.9, "centre_eV": -2.08, "lower_mark_eV": -3.5, "upper_mark_eV": -1.0}, "Ag 4d": {"electrons_per_atom": 9.9, "centre_eV": -4.99, "lower_mark_eV": -5.9, "upper_mark_eV": -4.0}}, "states_at_the_fermi_level_per_eV_per_atom": 0.26, "mean_states_per_eV_per_atom_in_ranges_from_the_fermi_level": {"−1.5 to 0 eV": 0.57, "−0.3 to 0 eV": 0.27, "0 to 0.3 eV": 0.25, "0 to 1.5 eV": 0.29}, "shares_at_the_fermi_level_percent": {"Rh 4d": 20, "Ag 4d": 3, "the rest": 76}, "states_at_the_fermi_level_per_eV_per_atom_of_its_element": {"Rh 4d": 0.26, "Ag 4d": 0.022}}, "structure": {"cell": {"a": 3.173, "b": 17.311, "c": 3.123}, "sites": [["Mg", "4i", 0, 0.084, 0], ["Rh", "2c", 0.5, 0, 0.5], ["Ag", "4j", 0, 0.3158, 0.5]], "relaxed_in": "r²SCAN", "starting_structure": "a calculated one from the Alexandria database"}, "ground_state": {"method": "r²SCAN", "program": "our DFT code", "energy_above_hull_meV_per_atom": 74, "magnetic_order": "none"}, "notes_on_the_results": {"notes": ["Within 1.5 eV of the Fermi level the density of states, per eV and atom and averaged over about 0.1 eV, is highest (1.23) at the lower end of that range. Within 1.5 eV of the Fermi level it is lowest (0.24) at +0.25 eV.", "The rest of the states lies in shells that aren't named, such as most elements' outer s, or in no orbital, as between the atoms. At the Fermi level it is so large that the named shells are a poor description. Most metals' empty p shells aren't projected on, so their neighbours' counts and shares take in part of that weight."]}, "run_times": {"this_property": ["Our DFT code, r²SCAN single point with density of states (5 atoms, 11×11×11 k-mesh, 21×21×21 k-mesh for the density of states): 26 s on 16 vCPUs (AMD EPYC)."]}}